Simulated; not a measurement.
{"property": "capture of carriers at a defect's level", "host": "Hf₀.₅Zr₀.₅O₂ in hafnia's polar orthorhombic form, with Hf and Zr in alternate (001) planes", "formula": "HfZrO4", "space_group": "Pc", "defect": "Ta on a site of Hf next to Y on a site of Zr", "symbol": "Ta_Hf–Y_Zr", "level": "(-2/-3)", "series": ["Capture at the levels of Ta_Hf–Y_Zr in Hf₀.₅Zr₀.₅O₂ in hafnia's polar orthorhombic form, with Hf and Zr in alternate (001) planes", "Capture at the (-2/-3) level of Ta_Hf in Hf₀.₅Zr₀.₅O₂ in hafnia's polar orthorhombic form, with Hf and Zr in alternate (001) planes, alone and with a neighbouring defect", "Capture at the (-2/-3) level of Y_Zr in Hf₀.₅Zr₀.₅O₂ in hafnia's polar orthorhombic form, with Hf and Zr in alternate (001) planes, alone and with a neighbouring defect"], "method": "Every value is calculated by DFT, and not measured, in our plane-wave PAW DFT code. Each is under its method's name: the screened hybrid HSE06; DD-r²SCAN, which is r²SCAN with a share of 1/ε∞ = 0.205 of unscreened exact exchange; the middle-range hybrid HISS; or plain r²SCAN, whose gap is too narrow. The cell has 144 sites, on r²SCAN's lattice, with one mean-value k-point and smooth cutoffs centred on 510 eV (HSE06 and HISS) and 540 eV (DD-r²SCAN and r²SCAN). Each charge's start came from a search of many sites, shapes and spins in r²SCAN and HSE06, on an earlier build. HSE06 relaxed those starts. To find two states that a downhill path joins, one charge's structure is then given the other charge and relaxed. Each method relaxed both states at those spins, and followed each along the line through the minima, with closed shells kept unpolarised. Lower electronic states were searched for at both minima's structures, and not at the other points. The points take a looser SCF tolerance than the default, which moved a test's energy by under 0.2 meV. Where the carrier leaves its orbital on the defect, the difference of the two curves is extended as a straight line. Levels have Kumagai and Oba's correction (Phys. Rev. B 89, 195205), and count from that method's own band edges. The ions beyond the cell are added, as a second vibration that a point charge displaces, to the relaxation energies, Huang–Rhys factors, light, barriers and cross-sections. Cross-sections follow Alkauskas, Yan and Van de Walle (Phys. Rev. B 90, 075202), on each method's anharmonic curves. All take HSE06's electron–phonon coupling with the bands within 26 meV of the edge, uncorrected for the cell's charge, and a point charge's Sommerfeld factor at HSE06's harmonic mean mass. That analysis is by our own code. There is no spin–orbit coupling, dispersion term, vibrational entropy or narrowing of the gap by vibrations.", "lab_check": {"result": "This kind missed most of the marks that were set before it was compared with measurements. Only its levels passed. The figures are HSE06's, mostly for Si, Ge and GaN, and no gate oxide or silicon nitride was checked.", "levels": "Passed in HSE06 and DD-r²SCAN, and missed in the other two. 55 of 57 were found, and missed by 0.13 eV on average (10% of the gap), and by up to 0.67. DD-r²SCAN's missed by 0.13, HISS's by 0.18 and r²SCAN's by 0.28. Differences within a host missed by 0.14 eV, which is 90% of their mean size, though those over 0.2 eV had the right sign in 93% of pairs. The only three in oxides (Ga₂O₃ and ZnO) were all about 0.4 eV too shallow (34 to 71% of their depth). HSE06's gaps of GaN and AlN are 8% too narrow, and the other hybrids' 5 to 16% too wide. Oxides' gaps may be further off.", "relaxation_energies": "Missed. 20 were too large by 0.17 eV on average (53% of the measured mean), as an offset and not a factor, and the other hybrids' were larger still. In GaN about 0.07 eV of that comes from how the measured ones are defined. Changes within a host were good to 28%, and those over 0.1 eV had the right sign in 96% of pairs. Ten phonon energies were 37% too low, largely as they leave out the ions beyond the cell.", "light": "Missed. All 16 energies were too low, by 0.45 eV on average (17%; DD-r²SCAN's missed by 12% and HISS's by 11%) and by up to 1.3 in ZnO, though changes over 0.2 eV within a host all had the right sign. Ten widths in GaN were within 11% on average, but their order was unreliable.", "cross_sections": "Missed badly. 30 of 44 got a value. The 16 that release under three times their relaxation energy were off by a median factor of 10, and by up to 10⁵. The other 14 were off by a median factor of about 6,000, and by up to 10¹⁰ or more, nearly all too low, as were all 7 at attractive centres.", "barriers": "Missed. The cross-sections' own had a value for only 11, which missed by 0.02 eV on average, or as much as their size. Of the 16 classical barriers on the curves, 8 were under 0.1 eV, and the rest were 0.12 to 2.3 eV. So a high barrier or a small cross-section here doesn't show that the real capture is slow."}, "known_error": "A random sample, of 69 levels of 25 defects, was repeated in HSE06 in a cell about twice as large, at one k-point. In gaps over 2 eV the levels moved by 0.3% of the gap on average, the relaxation energies by 1.5% of their mean and the barriers by 5% of theirs. In narrower gaps those were 1.3%, 7% and 27%, the last mostly in a few cases. Cross-sections typically moved under twofold, but at worst by over 10⁵ (in Ge). By the later, fuller set of those repeats, about one in nine distances between the minima, and one in seven Huang–Rhys factors, moved by 10% or more. Searching 26 crossings in all coordinates changed their barriers by about 20% of their mean, and lowered 5 by over 0.1 eV. In a small cell, VASP's HSE06 repeated 172 sums of the two relaxation energies to 0.3% of their mean in the wider gaps, and to 0.5% in the narrower. In one more it ended in another electronic state, and was 55% higher. A barrier that rests on an extended curve is rough. Searching 61 defects again, with three times the random moves, found a lower state at 7 of their 183 stable charges (4%).", "definitions": "Q is the mass-weighted distance along the straight line from the higher charge's minimum (x = 0) to the lower's (x = 1). A charge's relaxation energy is its energy at the other's structure above its own minimum. Its phonon energy is from the cell's curvature along Q about that minimum, and its Huang–Rhys factor counts the phonons in its relaxation. A barrier on the curves is the least classical energy at which the two states meet, with the carrier at its band's edge. Tunnelling or a crossing off the line can make a real activation energy far lower, and a repulsive centre's field adds to it. Marcus's is (released − λ)²/4λ, for the mean relaxation energy λ, where the two are within twofold. A capture is inverted if it releases more than the final charge's relaxation energy. Light's energies are vertical ones, between the level and that band's edge. They're given where they lie in the gap and both charges keep the carrier on the defect, and don't show that it glows. A width is at half height, for a Gaussian. It takes one vibration along the line for all those in the cell, and so is narrower than they would give wherever soft and stiff ones both take part. A cross-section is for direct capture by many phonons alone, into one final structure, and is the coefficient over √(3kT/m), with the density-of-states mass. It leaves out capture through excited or hydrogen-like states, other vibrations, Auger capture and light, so a real one can be far larger. The carrier is taken to be in its band, though many oxides trap holes by themselves. A host's atom between the sites, with an empty site beside it, has sometimes just swung aside by about 1 Å, with its bonds whole. A small v is a vacancy.", "notes_with_values_in_HSE06_unless_they_name_another_method": ["In this host HSE06 traps a hole with no defect, about 0.35 eV from its band's edge. So a defect binds one only by as much as its level is deeper than that.", "Some of these results are doubtful; see the notes after them."], "band_gap_eV": {"HSE06": 5.62, "DD-r²SCAN": 6.33, "HISS": 6.49, "r²SCAN": 4.47}, "level_above_valence_band_eV": {"HSE06": 5.17, "DD-r²SCAN": 5.53, "HISS": 5.87, "r²SCAN": 4.35}, "distance_between_the_minima_u½Å": {"HSE06": 4.76, "DD-r²SCAN": 4.7, "HISS": 4.65, "r²SCAN": 4.8}, "longest_move_of_an_atom_Å": {"HSE06": 0.26, "DD-r²SCAN": 0.25, "HISS": 0.25, "r²SCAN": 0.26}, "part_of_each_relaxation_energy_from_ions_beyond_the_cell_eV": 0.29, "states": [{"charge": -2, "net_spin_μB": 0, "structure_in_HSE06": "One Ta lies 0.42 Å from a 7-fold site of Hf, with 6 O at 2.01 to 2.22 Å. One Y lies on a 7-fold site of Zr, with 8 O at 2.14 to 2.68 Å. Those two atoms are 3.67 Å apart.", "relaxation_energy_eV": {"HSE06": 0.96, "DD-r²SCAN": 1.0, "HISS": 1.04, "r²SCAN": 0.91}, "phonon_energy_meV": {"HSE06": 18, "DD-r²SCAN": 18, "HISS": 19, "r²SCAN": 17}, "Huang_Rhys_factor": {"HSE06": 42.0, "DD-r²SCAN": 43.0, "HISS": 43.0, "r²SCAN": 41.0}}, {"charge": -3, "net_spin_μB": 1, "structure_in_HSE06": "One Ta lies 0.53 Å from a 7-fold site of Hf, with 6 O at 2.01 to 2.38 Å. One Y lies on a 7-fold site of Zr, with 8 O at 2.15 to 2.54 Å. Those two atoms are 3.58 Å apart.", "relaxation_is_a_rough_one_from_an_extended_curve_in": "r²SCAN", "relaxation_energy_eV": {"HSE06": 0.92, "DD-r²SCAN": 0.96, "HISS": 0.96, "r²SCAN": 0.85}, "phonon_energy_meV": {"HSE06": 19, "DD-r²SCAN": 19, "HISS": 19, "r²SCAN": 18}, "Huang_Rhys_factor": {"HSE06": 38.0, "DD-r²SCAN": 39.0, "HISS": 39.0, "r²SCAN": 35.0}}], "electron_capture": {"reaction": "Ta_Hf–Y_Zr(-2) + e⁻ → Ta_Hf–Y_Zr(-3)", "centre": "repulsive", "energy_released_eV": {"HSE06": 0.45, "DD-r²SCAN": 0.8, "HISS": 0.62, "r²SCAN": 0.12}, "barrier_on_the_curves_eV": {"HSE06": 0.08, "DD-r²SCAN": 0.01, "HISS": 0.04}, "Marcus's_barrier_eV": {"HSE06": 0.06, "DD-r²SCAN": 0.01, "HISS": 0.04, "r²SCAN": 0.16}, "absorbed_light_that_frees_the_carrier_eV": {"HSE06": 1.41, "DD-r²SCAN": 1.8, "HISS": 1.66, "r²SCAN": 1.03}, "direct_multiphonon_cross_section_at_300_K_cm²": {"HSE06": 1e-19, "DD-r²SCAN": 1.3e-18, "HISS": 4e-19, "r²SCAN": 1.2e-21}, "its_range_among_the_hybrids_in_decades": 1.1, "in_HSE06": {"coupling_eV_per_u½Å": 0.0079, "coupling_taken_at": "Ta_Hf–Y_Zr(-3)", "Sommerfeld_factor_at_300_K": 0.0004, "coefficient_at_300_K_cm³_per_s": 9.1e-13, "cross_section_cm²": {"150 K": 3.5e-21, "450 K": 5e-19}, "its_activation_energy_near_300_K_eV": 0.11}}, "hole_capture": {"reaction": "Ta_Hf–Y_Zr(-3) + h⁺ → Ta_Hf–Y_Zr(-2)", "centre": "attractive", "energy_released_eV": {"HSE06": 5.17, "DD-r²SCAN": 5.53, "HISS": 5.87, "r²SCAN": 4.35}, "barrier_on_the_curves_eV": {"HSE06": "over 2.5", "DD-r²SCAN": "over 2.5", "HISS": "over 2.5", "r²SCAN": "over 2.5"}, "Marcus's_barrier_eV": {"HSE06": "over 2.5", "DD-r²SCAN": "over 2.5", "HISS": "over 2.5", "r²SCAN": "over 2.5"}, "emitted_light_eV": {"HSE06": 4.21, "DD-r²SCAN": 4.53, "HISS": 4.84, "r²SCAN": 3.44}, "its_width_at_0_K_eV": {"HSE06": 0.43, "DD-r²SCAN": 0.44, "HISS": 0.44, "r²SCAN": 0.43}, "doubts_on_the_cross_section": "In HSE06 the capture releases over three times its relaxation energy, where one vibration gives far too little, and other routes usually take over. An attractive centre often captures much faster through its hydrogen-like states.", "direct_multiphonon_cross_section_at_300_K_cm²": {"HSE06": "under 1e-24", "DD-r²SCAN": "under 1e-24", "HISS": "under 1e-24", "r²SCAN": "under 1e-24"}, "in_HSE06": {"coupling_eV_per_u½Å": 0.0095, "coupling_taken_at": "Ta_Hf–Y_Zr(-2)", "Sommerfeld_factor_at_300_K": 27.0}}, "agreement_between_methods": {"the_level_lies": {"in the gap's upper half": "HSE06, DD-r²SCAN, HISS and r²SCAN"}, "the_lower_barrier_on_the_curves_is": {"the electron's": "HSE06, DD-r²SCAN, HISS and r²SCAN"}, "the_electron's_capture_is": {"not inverted": "HSE06, DD-r²SCAN, HISS and r²SCAN"}, "the_hole's_capture_is": {"inverted": "HSE06, DD-r²SCAN, HISS and r²SCAN"}, "range_of_λ_among_the_hybrids_as_percent_of_its_mean": 6}, "atoms_in_HSE06": {"orbital_that_takes_the_carrier": "By Löwdin's projections at x = 0.5 and one k-point, which can make like atoms differ, it has 64% on Ta1 (mostly d) and 6% on Hf1 (mostly d), and 2% on the half of the atoms that is furthest from the defect.", "bonds_and_near_distances_that_change_most_Å_from_-2_to_-3": ["Hf1–O15 2.142 → 2.395", "O8–Ta1 2.217 → 2.378", "O4–Y1 2.681 → 2.542", "O3–Ta1 2.055 → 2.172", "O16–Hf1 2.224 → 2.338", "O13–Ta1 2.892 → 3.003"], "columns": "atom | place at x = 0, in Å from the defect's middle | move to x = 1, in Å | moments at x = 0 and 1, in μB | Bader charges likewise", "nearest_atoms": ["Ta1 | 0.29 -1.25 1.31 | 0.08 0.15 0.00 | 0.00 0.58 | 2.39 1.97", "Y1 | -0.29 1.25 -1.31 | 0.02 -0.01 -0.01 | 0.00 0.01 | 2.28 2.27", "O1 | 0.34 -0.41 3.14 | -0.04 -0.07 0.15 | 0.00 0.03 | -1.35 -1.36", "O2 | -0.89 0.28 0.73 | -0.03 0.04 -0.02 | 0.00 0.04 | -1.37 -1.38", "O3 | 0.98 -2.60 -0.07 | 0.04 0.01 -0.05 | 0.00 0.02 | -1.40 -1.40", "O4 | 1.54 -0.10 0.10 | -0.03 0.01 -0.19 | 0.00 0.03 | -1.39 -1.38", "O5 | 1.12 -2.87 2.44 | 0.02 0.07 -0.03 | 0.00 0.02 | -1.38 -1.39", "O6 | 0.55 -0.44 -2.33 | 0.01 0.02 -0.08 | 0.00 0.00 | -1.38 -1.37", "O7 | 1.07 2.49 -0.09 | -0.02 -0.01 0.03 | 0.00 0.00 | -1.39 -1.39", "O8 | -1.40 -2.29 2.30 | -0.04 0.02 0.02 | 0.00 0.01 | -1.38 -1.37", "O9 | -2.19 0.30 -2.19 | 0.00 0.00 0.00 | 0.00 0.00 | -1.38 -1.38", "O10 | -1.66 2.70 -0.08 | -0.01 0.02 -0.02 | 0.00 0.00 | -1.40 -1.40", "O11 | -1.48 2.76 -2.72 | 0.00 0.00 -0.01 | 0.00 0.00 | -1.41 -1.41", "O12 | 1.27 2.42 -2.72 | 0.02 0.00 0.01 | 0.00 0.00 | -1.39 -1.40", "O13 | -1.78 -2.47 -0.29 | 0.01 0.01 0.00 | 0.00 0.00 | -1.35 -1.35", "Hf1 | 2.58 1.38 1.11 | -0.12 -0.20 0.11 | 0.00 0.10 | 2.76 2.58", "O14 | 3.09 0.42 2.94 | -0.02 0.05 0.18 | 0.00 0.00 | -1.39 -1.38", "O15 | 3.65 2.73 -0.17 | 0.01 -0.01 -0.01 | 0.00 0.00 | -1.39 -1.39", "O16 | 3.81 2.75 2.37 | -0.02 -0.02 0.01 | 0.00 0.00 | -1.39 -1.39"]}, "curves_in_HSE06": {"columns": "x | Q in u½Å | the cell's energy in eV above its own minimum, of Ta_Hf–Y_Zr(-2) | of Ta_Hf–Y_Zr(-3). Brackets mark a point that the curve leaves out, as one charge's electrons are changing their state there or before it, and a dash one that wasn't obtained.", "points": ["-1.37 | -6.52 | 2.635 | –", "-1.06 | -5.05 | 1.432 | –", "-0.75 | -3.56 | 0.639 | –", "-0.44 | -2.11 | 0.198 | (0.911)", "0.00 | 0.00 | 0.000 | 0.637", "0.25 | 1.19 | 0.047 | 0.395", "0.50 | 2.38 | 0.173 | 0.194", "0.75 | 3.57 | 0.376 | 0.054", "1.00 | 4.76 | 0.673 | 0.000", "1.42 | 6.74 | 1.465 | 0.186", "1.73 | 8.24 | 2.402 | 0.632", "2.05 | 9.75 | 3.730 | 1.430", "2.36 | 11.25 | 5.486 | 2.631"]}, "host_crystal": {"primitive_cell_Å": ["0.0000 5.0511 0.0000", "-0.0077 0.0000 5.0781", "5.2654 0.0000 -0.0080"], "supercell_matrix": [[-2, 1, -1], [1, -2, -1], [-1, -2, 1]], "nearest_image_Å": 12.5, "means_over_directions_in_r²SCAN": {"optical_permittivity": 4.88, "static_permittivity": 23.6, "mean_longitudinal_optical_phonon_meV": 83}, "masses_of_one_band_and_valley_in_HSE06": {"electron": {"density_of_states": 1.8, "harmonic_mean": 1.8}, "hole": {"density_of_states": 2.5, "harmonic_mean": 1.7}}}, "notes_on_the_results": {"notes_with_values_in_HSE06_unless_they_name_another_method": ["Ta_Hf–Y_Zr(-2) is never the lowest charge (a negative U), by at least 0.09 eV: -1 and -3 are equal at 5.25 eV from the valence band's edge.", "In the search for starts Ta_Hf–Y_Zr(-2) had another spin within 0.1 eV, so its spin is undecided.", "In r²SCAN the search's lowest Ta_Hf–Y_Zr(-2) had a net spin of 2 μB, but that method's values here are at HSE06's spin.", "In the search for starts this pair at -2 and -3 lay above its separated parts at every Fermi level, so there it isn't bound, and would last only while they can't move."]}, "run_times": ["HSE06 relaxation and search for lower electronic states in our DFT code, 3 runs (144 atoms): 41 to 47 s each on one H100.", "HSE06 in our DFT code: both charges' relaxations, the points of both curves, and the searches for lower electronic states (144 atoms): 306 s on one H100.", "HSE06 relaxation of the perfect supercell, and band edges in the primitive cell, in our DFT code (144 atoms): 24 s on one H200.", "HSE06 electron–phonon couplings with the band edges in our DFT code (144 atoms): 152 s on one H100.", "DD-r²SCAN in our DFT code: both charges' relaxations, the points of both curves, and the searches for lower electronic states (144 atoms): 509 s on one H100.", "DD-r²SCAN relaxation of the perfect supercell, and band edges in the primitive cell, in our DFT code (144 atoms): 24 s on one H200.", "HISS in our DFT code: both charges' relaxations, the points of both curves, and the searches for lower electronic states (144 atoms): 374 s on one H100.", "HISS relaxation of the perfect supercell, and band edges in the primitive cell, in our DFT code (144 atoms): 34 s on one H200.", "r²SCAN in our DFT code: both charges' relaxations, the points of both curves, and the searches for lower electronic states (144 atoms): 1,481 s on 32 vCPUs (Intel Xeon 6975P-C).", "r²SCAN relaxation of the perfect supercell, and band edges in the primitive cell, in our DFT code (144 atoms): 17 s on 32 vCPUs (AMD EPYC)."]}